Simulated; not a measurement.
{"formula": "Sr2MnReO6", "space_group": "P2_1/c", "property": "magnetic ground state among collinear orders", "method": {"name": "r²SCAN", "program": "dft", "known_error": "On oxides and halides that come out as metals without a U in our tests, it told rightly whether a magnet has a net moment or is an antiferromagnet in 25 of 44, and gave moments to 32 of 38 that have no magnetic order. Its competing phases and elements may have used any of our builds. Put on one zero, their energies agreed within 0.13 meV per atom in nine of ten, but about one magnetic run in fifty ended in another state."}, "notes": ["The moments are spins alone, and a site's is that within a sphere whose radius is about 0.4 of its atom's shortest bond. That holds only a third to three quarters of a 4d or 5d ion's spin.", "A label such as O2 counts that element's sites, in the structure's order.", "The values with spin–orbit coupling rest on a further run, with no atom moved and the spins started along c. All the others leave it out.", "The polarisation is averaged over about 0.1 eV.", "Moments that are too large can reverse the polarisation's sign, as they do in iron.", "In our tests r²SCAN made most magnetic metals' net moments too large, a few by over half. A weak moment can be several times too large, and even a large one may not be real.", "Without a U, r²SCAN can turn an insulating oxide or halide with moments into a metal.", "The magnetic orders were compared without spin–orbit coupling, which is strong on Re, and can change which is lowest."], "caution": "Some of these results are doubtful; see the notes after them.", "values": {"magnetic_order": "ferrimagnetic", "kind_of_order_is_decided_in_this_method": true, "net_moment_μB_per_formula_unit": 3.65, "magnetisation_T": 0.34, "site_moments_μB": {"Mn": 3.87, "Re": -0.4, "O2": 0.05}, "spin_polarisation_at_fermi_level_percent": 6, "with_spin_orbit": {"sizes_of_spin_moments_μB": {"Mn": 3.87, "Re": 0.38}, "net_spin_moment_μB_per_formula_unit": 3.69}, "without_it_on_the_same_k_points": {"sizes_of_spin_moments_μB": {"Mn": 3.87, "Re": 0.4}, "net_spin_moment_μB_per_formula_unit": 3.65}, "list_of_orders": [{"order": "parallel spins on Mn with Re opposed", "energy_meV_per_magnetic_atom": 0}, {"order": "spins opposed in half of the Mn–Mn pairs at 5.62 Å", "energy_meV_per_magnetic_atom": 41}, {"order": "spins opposed in 1/3 of the Mn–Mn pairs at 5.62 Å", "energy_meV_per_magnetic_atom": 52}, {"order": "spins opposed in 2/3 of the Mn–Mn pairs at 5.62 Å", "energy_meV_per_magnetic_atom": 53}]}, "measured": ["Measured: saturation moment per atom 0.28 μB (double perovskite, 4.2 K, at 5 T)."], "structure": {"cell": {"a": 5.625, "b": 5.622, "c": 9.708, "beta": 125.12}, "sites": [["Sr", "4e", 0.2521, 0.0212, 0.751], ["Mn", "2a", 0, 0, 0], ["Re", "2d", 0.5, 0, 0.5], ["O", "4e", 0.2076, 0.0072, 0.258], ["O", "4e", 0.2622, 0.705, 0.0249], ["O", "4e", 0.3149, 0.2275, 0.0271]], "relaxed_in": "r²SCAN", "starting_structure": "a calculated one from the Open Quantum Materials Database"}, "ground_state": {"method": "r²SCAN", "program": "dft", "energy_above_hull_meV_per_atom": 0}, "notes_on_the_results": {"notes": ["By their coarse meshes of k-points, the list's energies can be several meV off.", "The pairs that O bridges at over 140° are Mn–O–Re at 3.97 Å (162 to 164°), all opposed.", "This is the lowest state found from 17 collinear starts. The list's distances and energies, per Mn, are from rougher runs with fewer k-points, on the structure relaxed from parallel spins. With the two compared states relaxed and with the full k-points, the best other state whose large spins aren't parallel lies 16.8 meV per Mn higher. The best other state turns over less often than the simplest orders do, as with two layers up and two down, or unevenly, as with one spin in four. Against parallel spins, the lowest of the simplest lies at +51 meV per Mn with the full k-points. The list leaves out further states, from +77 up.", "It isn't a half-metal: the majority spin has a gap of 0.44 eV, but the Fermi level lies 0.23 eV below it."]}}